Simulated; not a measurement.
{"formula": "KPuSn2Br8", "space_group": "P2/m", "property": "magnetic ground state among collinear orders", "method": {"name": "r²SCAN+rVV10", "program": "dft", "known_error": "On compounds of Ce, Yb and the actinides in our tests, it told rightly whether a magnet has a net moment or is an antiferromagnet in 29 of 41, and gave moments to 30 of 43 that have no magnetic order."}, "notes": ["The moments are spins alone, and a site's is that within a sphere whose radius is about 0.4 of its atom's shortest bond.", "The values with spin–orbit coupling rest on a further run, with no atom moved and the spins started along c. All the others leave it out. A small change in an actinide's spin doesn't show that the coupling matters little.", "A partly filled 5f shell has several states in r²SCAN, and a calculation can end in one that is up to 0.1 eV per atom above the lowest, with another gap and another ranking of the magnetic orders.", "The moments on plutonium are the spins alone, without the orbital moment, which opposes the spin and is usually as large or larger. The real moments on plutonium, and their order, may be quite different, or they may vanish. With five 5f electrons plutonium's real moment is about 1 μB at most, and with six it is zero, so a larger spin here doesn't mean a larger real moment.", "r²SCAN puts the filled 5f levels of plutonium too high and the empty ones too low, so the real gap may be much wider than r²SCAN's, as it was by 1.5 to 2 eV in our tests of three dioxides.", "With spin–orbit coupling a gap in r²SCAN+rVV10 is usually too narrow, so it needn't be nearer the real one than the gap without."], "caution": "Some of these results are doubtful; see the notes after them.", "structure": {"cell": {"a": 6.787, "b": 8.885, "c": 7.091, "beta": 91.15}, "sites": [["K", "1a", 0, 0, 0], ["Pu", "1b", 0, 0.5, 0], ["Sn", "2l", 0.5, 0.2467, 0.5], ["Br", "2m", 0.2623, 0, 0.6279], ["Br", "2n", 0.2327, 0.5, 0.6614], ["Br", "4o", 0.2601, 0.2722, 0.1462]], "relaxed_in": "r²SCAN+rVV10", "starting_structure": "a calculated one from the Alexandria database"}, "values": {"magnetic_order": "ferromagnetic", "kind_of_order_is_decided_in_this_method": false, "net_moment_μB_per_formula_unit": 5.0, "magnetisation_T": 0.14, "site_moments_μB": {"Pu": 4.81}, "with_spin_orbit": {"sizes_of_spin_moments_μB": {"Pu": 4.62}, "net_spin_moment_μB_per_formula_unit": 4.85}, "without_it_on_the_same_k_points": {"sizes_of_spin_moments_μB": {"Pu": 4.81}, "net_spin_moment_μB_per_formula_unit": 5.0}}, "ground_state": {"method": "r²SCAN+rVV10", "program": "dft", "energy_above_hull_meV_per_atom": 69}, "notes_on_the_results": {"notes": ["By their coarse meshes of k-points, the list's energies can be several meV off.", "The magnetic order is undecided, since the lowest states are too close to rank with confidence. One of them has opposed spins and no net moment, and the values are for another.", "No state is clearly lower than this one, of those found from nine collinear starts. The list's distances and energies, per Pu, are from rougher runs with fewer k-points, on the structure relaxed from parallel spins. With the two compared states relaxed and with the full k-points, the best other state lies 0.1 meV per Pu lower. That is so slight that parallel spins are shown by convention. The list leaves out further states, from +8.8 up."]}}